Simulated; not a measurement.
{"formula": "Sn4SeS3", "space_group": "Pmn2_1", "property": "electric field gradients and quadrupole couplings", "method": {"name": "r²SCAN+rVV10", "program": "dft", "known_error": "In our tests on 74 crystals, 83 quadrupole couplings of various elements lay typically 10% from the measured ones, and within 25% four times in five, though small ones can be far off."}, "notes": ["The gradients are for atoms at rest. Vzz is the tensor's principal value of largest size. A coupling is the size of eQVzz/h, for the isotope's tabulated quadrupole moment Q (Stone, IAEA, INDC(NDS)-0833, 2021). A site's number counts its element's sites in the structure's order.", "Spin–orbit coupling is left out, which can move the gradients at and beside Sn. In our tests it moved some heavy elements' by next to nothing, and Bi's in Bi₂Se₃ by over half."], "caution": "The crystal's structure or ground state is in some doubt; see the notes after the results.", "structure": {"cell": {"a": 11.57, "b": 6.293, "c": 5.887}, "sites": [["Sn", "2a", 0, 0.2325, 0], ["Sn", "2a", 0, 0.7498, 0.479], ["Sn", "4b", 0.2429, 0.2361, 0.4988], ["Se", "2a", 0, 0.807, 0.9533], ["S", "2a", 0, 0.1576, 0.4505], ["S", "4b", 0.2499, 0.1709, 0.9473]], "relaxed_in": "r²SCAN+rVV10", "starting_structure": "a calculated one from the Alexandria database"}, "values": {"sites": {"Sn1": {"Vzz_1e21_V_per_m2": -18.3, "asymmetry": 0.3}, "Sn2": {"Vzz_1e21_V_per_m2": -16.8, "asymmetry": 0.54}, "Sn3": {"Vzz_1e21_V_per_m2": -16.8, "asymmetry": 0.2}, "Se": {"Vzz_1e21_V_per_m2": 3.85, "asymmetry": 0.04}, "S1": {"Vzz_1e21_V_per_m2": 2.09, "asymmetry": 0.41, "Vzz_axis": "at 45° to its shortest bond (to Sn)", "isotope": "33S", "quadrupole_coupling_size_MHz": 3.51, "highest_NQR_line_MHz": 1.8}, "S2": {"Vzz_1e21_V_per_m2": 2.53, "asymmetry": 0.5, "Vzz_axis": "at 42° to its shortest bond (to Sn)", "isotope": "33S", "quadrupole_coupling_size_MHz": 4.24, "highest_NQR_line_MHz": 2.21}}}, "ground_state": {"method": "r²SCAN+rVV10", "program": "dft", "energy_above_hull_meV_per_atom": 65, "magnetic_order": "none"}, "notes_on_the_results": {"notes": ["By Löwdin's projections, S1's p orbital along the axis of Vzz holds 1.48 electrons, and the two across it 1.56 each on average; S2's p orbital along the axis of Vzz holds 1.47 electrons, and the two across it 1.57 each on average. These counts move charge from anions to cations, so they compare only between sites with like neighbours, and to about 0.03 electron. In our tests an imbalance of under 0.2 electron followed the gradient poorly.", "The remaining notes are on the crystal's structure and ground state.", "Another structure of this formula, one from OQMD in space group Pm, lies 61 meV per atom below the crystal.", "In r²SCAN+rVV10, a gap as narrow as this crystal's is often half the real one, or less."]}, "run_times": {"this_property": ["r²SCAN+rVV10 single point with electric field gradients (16 atoms, 100 k-points): 14 s on 16 vCPUs (AMD EPYC).", "r²SCAN+rVV10 single point (16 atoms, 100 k-points): 21 s on 16 vCPUs (AMD EPYC).", "Together these used 9.3 vCPU-minutes."]}}